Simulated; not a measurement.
{"formula": "Ru2TeSe3", "space_group": "Pm", "property": "Mössbauer parameters", "of": {"nucleus": "99Ru"}, "method": {"name": "r²SCAN+rVV10", "program": "dft", "known_error": "In our tests its isomer shifts missed 11 measured ones by 0.06 mm/s on average, of a range of 1.9."}, "notes": ["The parameters are for atoms at rest. Velocities are for the γ ray of 89.4 keV. The coupling is eQVzz, for the excited level's tabulated quadrupole moment Q of +231 mb (Stone, IAEA, INDC(NDS)-0833, 2021). A site's number counts its element's sites in the structure's order.", "The isomer shift is against Ru metal, from the density at the nucleus by a straight line that is fitted to the measured shifts of 11 sites. Four of those are complex ions, which we calculated in salts of our own choice. We haven't compared this nucleus's calculated couplings with measured ones.", "Spin–orbit coupling is left out, which can move the gradients at and beside Te. In our tests it moved some heavy elements' by next to nothing, and Bi's in Bi₂Se₃ by over half."], "structure": {"cell": {"a": 5.859, "b": 3.636, "c": 5.927, "beta": 92.08}, "sites": [["Ru", "1a", 0, 0, 0], ["Ru", "1b", 0.0018, 0.5, 0.6105], ["Te", "1a", 0.7571, 0, 0.3823], ["Se", "1a", 0.277, 0, 0.7158], ["Se", "1b", 0.1995, 0.5, 0.2253], ["Se", "1b", 0.7261, 0.5, 0.8928]], "relaxed_in": "r²SCAN+rVV10", "starting_structure": "a calculated one from the Open Quantum Materials Database"}, "values": {"sites": {"Ru1": {"isomer_shift_mm_per_s": -0.45, "quadrupole_coupling_mm_per_s": 0.49, "Vzz_1e21_V_per_m2": 6.39, "asymmetry": 0.38, "Vzz_axis": "towards a neighbouring Se"}, "Ru2": {"isomer_shift_mm_per_s": -0.46, "quadrupole_coupling_mm_per_s": 0.72, "Vzz_1e21_V_per_m2": 9.25, "asymmetry": 0.16, "Vzz_axis": "towards a neighbouring Se"}}, "mean_isomer_shift_mm_per_s": -0.46}, "ground_state": {"method": "r²SCAN+rVV10", "program": "dft", "energy_above_hull_meV_per_atom": 142, "magnetic_order": "none"}, "notes_on_the_results": {"notes": ["By Löwdin's projections, Ru1's d orbitals hold 7.25 electrons, and dxy + dx²−y² − (dxz + dyz)/2 − dz² is +0.22, with z along the axis of Vzz; Ru2's d orbitals hold 7.30 electrons, and dxy + dx²−y² − (dxz + dyz)/2 − dz² is +0.35, with z along the axis of Vzz. These counts move charge from anions to cations, so they compare only between sites with like neighbours, and to about 0.03 electron. A positive imbalance makes Vzz more positive, but uneven p orbitals, which aren't counted, often outweigh it.", "The remaining notes are on the crystal's structure and ground state.", "Spin–orbit coupling takes the ground state's density of states at the Fermi level from 0.15 to 0.11 per eV per atom."]}, "run_times": {"this_property": ["r²SCAN+rVV10 single point with electric field gradients, 2 runs (6 atoms): 27 s (1,458 k-points) and 51 s (3,000 k-points) on 16 vCPUs (AMD EPYC).", "r²SCAN+rVV10 single point (6 atoms, 648 k-points): 18 s on 16 vCPUs (AMD EPYC).", "Together these used 26 vCPU-minutes."]}}